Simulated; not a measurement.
{"formula": "SrNiRuP2", "space_group": "I-4m2", "property": "orbital make-up of the electronic states", "method": {"name": "r²SCAN, with Löwdin's projections of the states", "program": "our DFT code", "known_error": "In our tests on 61 crystals, our DFT code and VASP agreed within 0.05 eV on a centre and 1 point on a share nine times in ten, but another choice of orbitals often changes a share by 10 to 60% of itself, and typically moves a centre by 0.1 eV, or by 0.3 for an early metal's d and 0.7 for a metal's p."}, "notes": ["Our DFT code projects the states on free atoms' orbitals, made orthogonal by Löwdin's method, and our own script averages over energy, so counts and shares are approximate.", "A shell's centre is the mean energy of the middle 80% of its filled states, over all its element's atoms, and its marks are the means around their 10% and 90% points. Its count includes its share of the bonds, so a formally empty shell has one too.", "Energies are from the Fermi level, and states are counted down to −12 eV, or −17 for P 3p. A shell may have gaps between its marks, so its centre is a mean and needn't be a level. Weight in a distant band can pull a mark far out, and the centre too.", "Densities of states are of both spins, and are converged to about 5%, except beside narrow peaks and in dips. Those at the Fermi level are averaged over about 0.1 eV, so beside a steep edge they take in its tail.", "The rest of the states lies in shells that aren't named, such as most elements' outer s, or in no orbital, as between the atoms. Most metals' empty p shells aren't projected on, so their neighbours' counts and shares take in part of that weight.", "The empty d shell of Sr is projected on for the shares, and not for the counts.", "The d shell of Sr is wide enough to take in part of the neighbours' states, so its weight at the Fermi level can be too high."], "caution": "The crystal's structure or ground state is in some doubt; see the notes after the results.", "values": {"filled_shells": {"Ni 3d": {"electrons_per_atom": 8.9, "centre_eV": -2.76, "lower_mark_eV": -4.8, "upper_mark_eV": -1.5}, "Ru 4d": {"electrons_per_atom": 7.5, "centre_eV": -3.51, "lower_mark_eV": -6.4, "upper_mark_eV": -1.1}, "P 3p": {"electrons_per_atom": 3.9, "centre_eV": -4.48, "lower_mark_eV": -6.2, "upper_mark_eV": -1.3}}, "states_at_the_fermi_level_per_eV_per_atom": 0.56, "mean_states_per_eV_per_atom_in_ranges_from_the_fermi_level": {"−1.5 to 0 eV": 0.4, "−0.3 to 0 eV": 0.58, "0 to 0.3 eV": 0.55, "0 to 1.5 eV": 0.58}, "shares_at_the_fermi_level_percent": {"Ru 4d": 29, "P 3p": 26, "Ni 3d": 20, "Sr 4d": 15, "the rest": 10}, "states_at_the_fermi_level_per_eV_per_atom_of_its_element": {"Sr 4d": 0.42, "Ni 3d": 0.55, "Ru 4d": 0.81, "P 3p": 0.36}}, "structure": {"cell": {"a": 3.858, "c": 11.897}, "sites": [["Sr", "2a", 0, 0, 0], ["Ni", "2c", 0, 0.5, 0.25], ["Ru", "2d", 0, 0.5, 0.75], ["P", "4e", 0, 0, 0.3533]], "relaxed_in": "r²SCAN", "starting_structure": "a calculated one from the Alexandria database"}, "ground_state": {"method": "r²SCAN", "program": "our DFT code", "energy_above_hull_meV_per_atom": 44, "magnetic_order": "ferromagnetic", "kind_of_order_is_decided_in_this_method": false}, "notes_on_the_results": {"notes": ["Within 1.5 eV of the Fermi level the density of states, per eV and atom and averaged over about 0.1 eV, is highest (0.80) at +0.40 eV. Within 1.5 eV of the Fermi level it is lowest (0.28) at −0.75 eV.", "The remaining notes are on the crystal's structure and ground state.", "The magnetic order is undecided, since the lowest states are too close to rank with confidence. DFT often gives a metal weak moments that the real one lacks, so this one's may not be real."]}, "run_times": {"this_property": ["Our DFT code, r²SCAN single point with density of states, 2 runs (5 atoms, 10×10×10 k-mesh, 18×18×18 k-mesh for the density of states, spin-polarised): 39 to 41 s each on 16 vCPUs (AMD EPYC).", "Of these, the runs added for the analysis of the shells (methods run: r²SCAN) used 11 vCPU-minutes.", "Of these, the runs added for the analysis of the Fermi level (methods run: r²SCAN) used 10 vCPU-minutes.", "A calculation may also rest on runs that weren't added for it."]}}